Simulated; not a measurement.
{"formula": "Rh2ZrGe", "space_group": "Cmcm", "property": "orbital make-up of the electronic states", "method": {"name": "r²SCAN, with Löwdin's projections of the states", "program": "our DFT code", "known_error": "In our tests on 61 crystals, our DFT code and VASP agreed within 0.05 eV on a centre and 1 point on a share nine times in ten, but another choice of orbitals often changes a share by 10 to 60% of itself, and typically moves a centre by 0.1 eV, or by 0.3 for an early metal's d and 0.7 for a metal's p."}, "notes": ["Our DFT code projects the states on free atoms' orbitals, made orthogonal by Löwdin's method, and our own script averages over energy, so counts and shares are approximate.", "A shell's centre is the mean energy of the middle 80% of its filled states, over all its element's atoms, and its marks are the means around their 10% and 90% points. Its count includes its share of the bonds, so a formally empty shell has one too.", "Energies are from the Fermi level, and states are counted down to −12 eV, or −17 for Zr 4d, Ge 4s and Ge 4p. A shell may have gaps between its marks, so its centre is a mean and needn't be a level. Weight in a distant band can pull a mark far out, and the centre too.", "Densities of states are of both spins, and are converged to about 5%, except beside narrow peaks and in dips. Those at the Fermi level are averaged over about 0.1 eV, so beside a steep edge they take in its tail.", "The rest of the states lies in shells that aren't named, such as most elements' outer s, or in no orbital, as between the atoms. Most metals' empty p shells aren't projected on, so their neighbours' counts and shares take in part of that weight."], "values": {"filled_shells": {"Rh 4d": {"electrons_per_atom": 8.3, "centre_eV": -2.62, "lower_mark_eV": -4.6, "upper_mark_eV": -0.8}, "Zr 4d": {"electrons_per_atom": 2.9, "centre_eV": -2.53, "lower_mark_eV": -5.3, "upper_mark_eV": -0.4}, "Ge 4s": {"electrons_per_atom": 1.4, "centre_eV": -9.54, "lower_mark_eV": -10.6, "upper_mark_eV": -4.2}, "Ge 4p": {"electrons_per_atom": 2.8, "centre_eV": -4.0, "lower_mark_eV": -5.7, "upper_mark_eV": -1.0}}, "states_at_the_fermi_level_per_eV_per_atom": 0.51, "mean_states_per_eV_per_atom_in_ranges_from_the_fermi_level": {"−1.5 to 0 eV": 0.94, "−0.3 to 0 eV": 0.73, "0 to 0.3 eV": 0.37, "0 to 1.5 eV": 0.47}, "shares_at_the_fermi_level_percent": {"Rh 4d": 45, "Zr 4d": 25, "Ge 4p": 13, "Ge 4s": 2, "the rest": 15}, "states_at_the_fermi_level_per_eV_per_atom_of_its_element": {"Rh 4d": 0.47, "Zr 4d": 0.52, "Ge 4s": 0.047, "Ge 4p": 0.26}}, "structure": {"cell": {"a": 3.455, "b": 10.387, "c": 7.14}, "sites": [["Rh", "8f", 0, 0.132, 0.0499], ["Zr", "4c", 0, 0.4621, 0.25], ["Ge", "4c", 0, 0.7399, 0.25]], "relaxed_in": "r²SCAN", "starting_structure": "a calculated one from the Open Quantum Materials Database"}, "ground_state": {"method": "r²SCAN", "program": "our DFT code", "energy_above_hull_meV_per_atom": 65, "magnetic_order": "none"}, "notes_on_the_results": {"notes": ["Within 1.5 eV of the Fermi level the density of states, per eV and atom and averaged over about 0.1 eV, is highest (1.26) at −1.20 eV. Within 1.5 eV of the Fermi level it is lowest (0.28) at +0.40 eV."]}, "run_times": {"this_property": ["Our DFT code, r²SCAN single point with density of states (8 atoms, 605 k-points, 3,600-point k-mesh for the density of states): 35 s on 16 vCPUs (AMD EPYC)."]}}